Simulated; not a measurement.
{"formula": "Rb2NaTiF6", "space_group": "Immm", "property": "magnetic ordering temperature, exchange couplings and magnons", "method": {"name": "r²SCAN+U (U = 1.4 eV on Ti) fit to collinear orders' energies, with a classical Monte Carlo", "program": "The DFT code and UppASD 6.0.2", "known_error": "On oxides and fluorides with a U it was mostly too low, and came within a quarter of the measured ordering temperature for 7 of 9 in our first test but only 1 of 11 in a second, where it gave 0.1 to 2 times the measured one, and it was far too high for a ferromagnetic iodide."}, "notes": ["These values belong to the calculated collinear order, which may well not be the real one, and another order would have others.", "The couplings are from the energies of collinear orders, with the relaxed crystal held. 16 runs were made, in cells of up to 40 atoms. The k-meshes have 16 to 36 points.", "The remaining notes are on the crystal's structure and ground state.", "In our tests on five chlorides and bromides, the gap in r²SCAN with a U was up to 1.5 eV too narrow. We have tested no fluoride, whose gap may be several eV too narrow.", "r²SCAN+U can choose the wrong magnetic order, or give one to a crystal that really has none.", "A U can give moments to a compound with one d electron that really has none, as it does the metal SrVO₃, and VO₂, whose ions really pair.", "With a U, an order of the d orbitals can distort a crystal far more than it really does."], "caution": "The crystal's structure or ground state is in some doubt; see the notes after the results.", "values": {"curie_temperature_K": null}, "structure": {"cell": {"a": 5.943, "b": 6.047, "c": 8.558}, "sites": [["Rb", "4i", 0, 0, 0.2512], ["Na", "2b", 0, 0.5, 0.5], ["Ti", "2d", 0.5, 0, 0.5], ["F", "4j", 0.5, 0, 0.2653], ["F", "8n", 0.2294, 0.2649, 0]], "relaxed_in": "r²SCAN+U (U = 1.4 eV on Ti)", "starting_structure": "a calculated one from the Materials Project"}, "ground_state": {"method": "r²SCAN+U", "program": "dft", "energy_above_hull_meV_per_atom": 0, "magnetic_order": "ferromagnetic", "kind_of_order_is_decided_in_this_method": false}, "notes_on_the_results": {"notes": ["They are fitted to E = −Σ J e·e over pairs of unit vectors, so a positive J favours parallel spins. There are 5 couplings, out to 8.6 Å, which take in those of longer bonds. Of the couplings, 3 are too small to tell from none, and taken as none. The fit misses the energies by 0.00 meV per spin, where those energies span 0.03 meV per spin. The spins are Ti 1.0 μB, by the orders' net moments.", "No coupling reaches 0.01 meV, so its spins are as good as free, and there are no values.", "The remaining notes are on the crystal's structure and ground state.", "The crystal's relaxation began in space group Fm-3m with 10 atoms in the primitive cell, and didn't keep that symmetry.", "The magnetic order is undecided, since the lowest states are too close to rank with confidence.", "The gap depends on the order: in r²SCAN+U and on the same k-points, another state, with opposed spins and no net moment, has a gap that is 0.05 eV wider."]}, "run_times": {"this_property": ["r²SCAN+U single point, 8 runs (20 atoms, spin-polarised): from 14 s to 28 s (both of those: 32 k-points) on 4 vCPUs (AMD EPYC), summing to 2.5 min.", "r²SCAN+U single point, 8 runs (40 atoms, spin-polarised): from 12 s (18 k-points) to 21 s (16 k-points) on 16 vCPUs (AMD EPYC), summing to 2.1 min.", "Together these used 44 vCPU-minutes."]}}